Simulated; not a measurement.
{"formula": "Fe2VSn", "space_group": "Fm-3m", "property": "relaxed structure and formation energy", "method": {"name": "r²SCAN", "program": "dft", "known_error": "On magnetic metals in our tests, it missed measured formation enthalpies by 0.08 eV per atom and volumes by 2% on average. Its competing phases and elements may have used one too. Put on one zero, their energies agreed within 0.13 meV per atom in nine of ten, but about one magnetic run in fifty ended in another state."}, "notes": ["A learned potential took the relaxation's first steps, and DFT finished it. No distortion of lower symmetry was looked for, except any that an order of spins or orbitals brings, so the crystal may be unstable against one.", "The values with spin–orbit coupling rest on a further run, with no atom moved and the spins started along c. All the others leave it out.", "The hull is built from a list of measured and predicted phases of these elements, in the same method. Most of those were relaxed by a learned potential and then loosely by DFT, which in a few left the potential's cell as it was.", "In our tests the cohesive energies of 22 transition metals missed by 0.4 eV per atom on average, and a compound carries its elements' errors in proportion.", "The states at the Fermi level are averaged over about 0.1 eV.", "Our list of phases has no other structure of this formula, so none was compared.", "r²SCAN puts the magnetic metals Cr, Fe and Co too low in energy beside many of their compounds, so one that has been made can seem unstable, most of all where that element is among its competing phases. In our tests, the formation energies of CoSb, Co₂P, Zr₂Co, HfCo₂, FeGe, FeSi and Cr₃Si lay about 0.1 to 0.2 eV per atom above measured ones, but those of Pt's alloys with Cr or Fe (CrPt₃, FePt, FePt₃ and Fe₃Pt) lay about as far below. r²SCAN puts grey tin, the reference for Sn, about 0.1 eV per atom too far below white tin, the metal (against the real difference in Mehl et al., arXiv:2010.07168). So a metal's formation energy can be about 0.1 eV too high for each Sn atom, as our fit to measured intermetallics also finds, with a wide scatter. That changes its energy above the hull only where elemental Sn is a competing phase.", "r²SCAN can give a metal moments that are too large, or that the real one lacks, and can choose the wrong order."], "caution": "Some of these results are doubtful; see the notes after them.", "values": {"formation_energy_eV_per_atom": 0.044, "energy_above_hull_meV_per_atom": 142, "cohesive_energy_eV_per_atom": 4.27, "band_gap_eV": 0.0, "states_at_fermi_level_per_eV_per_atom": 0.48, "unenhanced_sommerfeld_coefficient_mJ_per_K2_per_mol_of_atoms": 1.13, "density_g_per_cm3": 8.49, "volume_Å3_per_atom": 13.76, "magnetic_order": "antiferromagnetic", "kind_of_order_is_decided_in_this_method": true, "net_moment_μB_per_formula_unit": 0.0, "formation_energy_with_spin_orbit_eV_per_atom": 0.044, "band_gap_with_spin_orbit_eV": 0.0, "states_at_fermi_level_with_spin_orbit_per_eV_per_atom": 0.48, "dimensions_of_bonding": 3, "is_polar": false, "nearest_neighbours_Å": {"Fe–Sn": 2.61, "Fe–V": 2.61}, "neighbours": {"Fe": "4 Sn at 2.61 Å, 4 V at 2.61 Å and 6 Fe at 3.02 Å", "V": "8 Fe at 2.61 Å and 6 Sn at 3.02 Å", "Sn": "8 Fe at 2.61 Å and 6 V at 3.02 Å"}, "lowest_mixture_of_other_formulas": [{"formula": "VFe3", "space_group": "Immm", "share_of_atoms": 0.667, "formation_energy_eV_per_atom": -0.115, "structure_is_from": "our own calculations"}, {"formula": "Sn", "share_of_atoms": 0.208}, {"formula": "V2Sn", "space_group": "I4/mmm", "share_of_atoms": 0.125, "formation_energy_eV_per_atom": -0.17, "structure_is_from": "OQMD"}], "energy_above_that_mixture_meV_per_atom": 142}, "measured": ["Measured at an unlisted temperature: a = 5.959 Å (Buschow et al., Journal of Magnetism and Magnetic Materials 38, 1, 1983; COD 1523356). The relaxed volume is 4.0% larger.", "Measured: volume 13.23 Å³/atom (diffraction)."], "structure": {"cell": {"a": 6.038}, "sites": [["Fe", "8c", 0.25, 0.25, 0.25], ["V", "4a", 0, 0, 0], ["Sn", "4b", 0.5, 0.5, 0.5]], "relaxed_in": "r²SCAN", "before_relaxation": {"source": "a measured one from the Crystallography Open Database", "space_group": "Fm-3m", "cell": {"a": 5.959}, "sites": [["Fe", "8c", 0.25, 0.25, 0.25], ["V", "4a", 0, 0, 0], ["Sn", "4b", 0.5, 0.5, 0.5]]}}, "notes_on_the_results": {"notes": ["The formation energy is relative to ferromagnetic bcc Fe, bcc V and grey Sn.", "The relaxed crystal is itself among the listed phases, one from the Materials Project, and the Materials Project or the COD lists a sample in its space group.", "In its magnetic order, a distortion strains the crystal by up to 1.8%, which is averaged out in the structure that is given."]}, "run_times": {"relaxation_and_ground_state": ["r²SCAN single point, 2 runs (spin-polarised): 8 s (4 atoms, 6×6×6 k-mesh) and 24 s (8 atoms, 512 k-points, light settings) on 4 vCPUs.", "r²SCAN relaxation (4 atoms, 9×9×9 k-mesh, spin-polarised, 5 steps): 6 s on 4 vCPUs (AMD EPYC).", "r²SCAN relaxation, 3 runs (spin-polarised): from 8 s (4 atoms, 16×16×16 k-mesh, 5 steps) to 15 s (8 atoms, 360 k-points, 8 steps) on 16 vCPUs (AMD EPYC), summing to 33 s.", "r²SCAN single point, 11 runs: from 4 s (4 atoms, 9×9×9 k-mesh, light settings) to 30 s (8 atoms, 768 k-points, spin-polarised) on 4 vCPUs (AMD EPYC), summing to 2.3 min.", "r²SCAN single point with band energies (8 atoms, 768 k-points, bands at 193 k-points, spin-polarised): 12 s on 16 vCPUs (AMD EPYC).", "r²SCAN single point with density of states (8 atoms, 245 k-points, 1,960-point k-mesh for the density of states, spin-polarised): 10 s on 16 vCPUs (AMD EPYC).", "r²SCAN+SOC single point with density of states (8 atoms, 245 k-points, 1,960-point k-mesh for the density of states): 61 s on 16 vCPUs (AMD EPYC).", "Together these used 43 vCPU-minutes."]}}